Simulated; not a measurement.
{"formula": "Ag3ScF6", "space_group": "P6_322", "property": "shifts of the vibrations at Γ with pressure", "method": {"name": "harmonic modes at Γ, from force constants by perturbation theory in r²SCAN, in cells with 2% less and more volume, with the shape and atoms relaxed", "program": "The DFT code, with our own scripts for the modes and their slopes", "known_error": "In our tests on 14 insulators without moments, half of 62 measured slopes, all under 10 cm⁻¹ per GPa, were met within 0.4, and nine in ten within 1.1."}, "notes": ["A Grüneisen parameter is −d ln ν/d ln V, and a slope is that times the frequency over the bulk modulus, both at zero pressure and 0 K.", "Under 50 cm⁻¹ neither a Grüneisen parameter nor a slope counts as a value, since a small error in the forces can change them much.", "In our tests, two codes' Grüneisen parameters differed by up to 0.15 for lines above 170 cm⁻¹, and mostly by up to 0.4 for those from 90 to 150, and none under 90 was compared. For a line near 90 cm⁻¹ that pressure softens fast, they were −5.9 and −4.4.", "Polar modes are taken at their transverse frequencies.", "The remaining notes are on the crystal's structure and ground state.", "r²SCAN puts Cu's and Ag's filled d levels too high, so such a compound's gap is typically 1 to 2 eV too narrow, and can close."], "caution": "Some of these results are doubtful; see the notes after them.", "structure": {"cell": {"a": 5.696, "c": 10.866}, "sites": [["Ag", "2a", 0, 0, 0], ["Ag", "4f", "1/3", "2/3", 0.5541], ["Sc", "2c", "1/3", "2/3", 0.25], ["F", "12i", 0.0649, 0.3748, 0.1363]], "relaxed_in": "r²SCAN", "starting_structure": "a calculated one from the Alexandria database"}, "values": {"highest_mode_slope_cm-1_per_GPa": 11.4, "highest_mode_gruneisen_parameter": 0.94, "least_gruneisen_parameter_of_modes_from_50_cm-1": -2.5, "modes": [{"frequency_cm-1": 37, "symmetry": "E2", "allowed_in": "Raman", "gruneisen_parameter": null, "slope_cm-1_per_GPa": null, "kinetic_energy_and_motion": "Ag 68%, F 24%"}, {"frequency_cm-1": 44, "symmetry": "E1", "allowed_in": "Raman and infrared", "gruneisen_parameter": null, "slope_cm-1_per_GPa": null, "kinetic_energy_and_motion": "Ag 78%, F 22%"}, {"frequency_cm-1": 51, "symmetry": "E2", "allowed_in": "Raman", "gruneisen_parameter": 1.5, "slope_cm-1_per_GPa": 1.6, "kinetic_energy_and_motion": "Ag 76%, F 24%"}, {"frequency_cm-1": 56, "symmetry": "A2", "allowed_in": "infrared", "gruneisen_parameter": 1.5, "slope_cm-1_per_GPa": 1.8, "kinetic_energy_and_motion": "Ag 93%"}, {"frequency_cm-1": 59, "symmetry": "B1", "allowed_in": "neither Raman nor infrared", "gruneisen_parameter": 2.3, "slope_cm-1_per_GPa": 2.8, "kinetic_energy_and_motion": "Ag 92%"}, {"frequency_cm-1": 63, "symmetry": "B2", "allowed_in": "neither Raman nor infrared", "gruneisen_parameter": 2.5, "slope_cm-1_per_GPa": 3.4, "kinetic_energy_and_motion": "Ag 96%"}, {"frequency_cm-1": 67, "symmetry": "E2", "allowed_in": "Raman", "gruneisen_parameter": 1.1, "slope_cm-1_per_GPa": 1.5, "kinetic_energy_and_motion": "Ag 81%"}, {"frequency_cm-1": 68, "symmetry": "A1", "allowed_in": "Raman", "gruneisen_parameter": 2.7, "slope_cm-1_per_GPa": 3.8, "kinetic_energy_and_motion": "Ag 97%"}, {"frequency_cm-1": 70, "symmetry": "E1", "allowed_in": "Raman and infrared", "gruneisen_parameter": -2.5, "slope_cm-1_per_GPa": -3.7, "kinetic_energy_and_motion": "Ag 59%, F 38%"}, {"frequency_cm-1": 78, "symmetry": "E2", "allowed_in": "Raman", "gruneisen_parameter": -2.5, "slope_cm-1_per_GPa": -4.1, "kinetic_energy_and_motion": "F 66%, Ag 26%"}, {"frequency_cm-1": 95, "symmetry": "B2", "allowed_in": "neither Raman nor infrared", "gruneisen_parameter": 2.2, "slope_cm-1_per_GPa": 4.5, "kinetic_energy_and_motion": "Ag 92%"}, {"frequency_cm-1": 98, "symmetry": "E1", "allowed_in": "Raman and infrared", "gruneisen_parameter": 0.4, "slope_cm-1_per_GPa": 0.9, "kinetic_energy_and_motion": "F 56%, Ag 39%"}, {"frequency_cm-1": 117, "symmetry": "E2", "allowed_in": "Raman", "gruneisen_parameter": 1.4, "slope_cm-1_per_GPa": 3.5, "kinetic_energy_and_motion": "F 80%, Ag 20%; turns ScF₆ groups"}, {"frequency_cm-1": 125, "symmetry": "E1", "allowed_in": "Raman and infrared", "gruneisen_parameter": 1.9, "slope_cm-1_per_GPa": 5.0, "kinetic_energy_and_motion": "F 62%, Ag 34%; stretches Ag–F"}, {"frequency_cm-1": 147, "symmetry": "A2", "allowed_in": "infrared", "gruneisen_parameter": 3.7, "slope_cm-1_per_GPa": 11.5, "kinetic_energy_and_motion": "F 72%, Ag 27%; stretches Ag–F"}, {"frequency_cm-1": 164, "symmetry": "E1", "allowed_in": "Raman and infrared", "gruneisen_parameter": 1.8, "slope_cm-1_per_GPa": 6.3, "kinetic_energy_and_motion": "F 72%; bends ScF₆ groups"}, {"frequency_cm-1": 170, "symmetry": "E2", "allowed_in": "Raman", "gruneisen_parameter": 1.39, "slope_cm-1_per_GPa": 5.0, "kinetic_energy_and_motion": "F 75%, Ag 17%; bends ScF₆ groups"}, {"frequency_cm-1": 176, "symmetry": "B1", "allowed_in": "neither Raman nor infrared", "gruneisen_parameter": 1.85, "slope_cm-1_per_GPa": 6.9, "kinetic_energy_and_motion": "F 71%, Sc 24%; shifts ScF₆ groups"}, {"frequency_cm-1": 185, "symmetry": "A2", "allowed_in": "infrared", "gruneisen_parameter": 2.36, "slope_cm-1_per_GPa": 9.3, "kinetic_energy_and_motion": "F 86%; turns ScF₆ groups"}, {"frequency_cm-1": 214, "symmetry": "A1", "allowed_in": "Raman", "gruneisen_parameter": 0.9, "slope_cm-1_per_GPa": 4.1, "kinetic_energy_and_motion": "F 97%; bends ScF₆ groups"}, {"frequency_cm-1": 214, "symmetry": "B1", "allowed_in": "neither Raman nor infrared", "gruneisen_parameter": 1.39, "slope_cm-1_per_GPa": 6.3, "kinetic_energy_and_motion": "F 97%; turns ScF₆ groups"}, {"frequency_cm-1": 216, "symmetry": "B2", "allowed_in": "neither Raman nor infrared", "gruneisen_parameter": 1.62, "slope_cm-1_per_GPa": 7.4, "kinetic_energy_and_motion": "F 96%; bends ScF₆ groups"}, {"frequency_cm-1": 217, "symmetry": "E1", "allowed_in": "Raman and infrared", "gruneisen_parameter": 0.45, "slope_cm-1_per_GPa": 2.1, "kinetic_energy_and_motion": "F 91%; bends ScF₆ groups"}, {"frequency_cm-1": 233, "symmetry": "E2", "allowed_in": "Raman", "gruneisen_parameter": 0.74, "slope_cm-1_per_GPa": 3.6, "kinetic_energy_and_motion": "F 93%; bends ScF₆ groups"}, {"frequency_cm-1": 248, "symmetry": "A1", "allowed_in": "Raman", "gruneisen_parameter": 0.89, "slope_cm-1_per_GPa": 4.7, "kinetic_energy_and_motion": "F 100%; bends ScF₆ groups"}, {"frequency_cm-1": 248, "symmetry": "B1", "allowed_in": "neither Raman nor infrared", "gruneisen_parameter": 0.04, "slope_cm-1_per_GPa": 0.2, "kinetic_energy_and_motion": "F 71%, Sc 28%; bends ScF₆ groups"}, {"frequency_cm-1": 255, "symmetry": "B2", "allowed_in": "neither Raman nor infrared", "gruneisen_parameter": 0.67, "slope_cm-1_per_GPa": 3.6, "kinetic_energy_and_motion": "F 93%; bends ScF₆ groups"}, {"frequency_cm-1": 258, "symmetry": "E2", "allowed_in": "Raman", "gruneisen_parameter": 0.41, "slope_cm-1_per_GPa": 2.2, "kinetic_energy_and_motion": "F 68%, Sc 26%; bends ScF₆ groups"}, {"frequency_cm-1": 263, "symmetry": "A2", "allowed_in": "infrared", "gruneisen_parameter": 0.15, "slope_cm-1_per_GPa": 0.8, "kinetic_energy_and_motion": "F 55%, Sc 40%; bends ScF₆ groups"}, {"frequency_cm-1": 266, "symmetry": "E1", "allowed_in": "Raman and infrared", "gruneisen_parameter": 0.47, "slope_cm-1_per_GPa": 2.7, "kinetic_energy_and_motion": "F 76%, Sc 18%; bends ScF₆ groups"}, {"frequency_cm-1": 371, "symmetry": "E2", "allowed_in": "Raman", "gruneisen_parameter": 0.95, "slope_cm-1_per_GPa": 7.4, "kinetic_energy_and_motion": "F 99%; stretches Sc–F antisymmetrically"}, {"frequency_cm-1": 371, "symmetry": "E1", "allowed_in": "Raman and infrared", "gruneisen_parameter": 0.89, "slope_cm-1_per_GPa": 7.0, "kinetic_energy_and_motion": "F 95%; stretches Sc–F antisymmetrically"}, {"frequency_cm-1": 420, "symmetry": "E1", "allowed_in": "Raman and infrared", "gruneisen_parameter": 0.77, "slope_cm-1_per_GPa": 6.8, "kinetic_energy_and_motion": "F 63%, Sc 37%; stretches Sc–F antisymmetrically"}, {"frequency_cm-1": 422, "symmetry": "E2", "allowed_in": "Raman", "gruneisen_parameter": 0.72, "slope_cm-1_per_GPa": 6.4, "kinetic_energy_and_motion": "F 60%, Sc 40%; stretches Sc–F antisymmetrically"}, {"frequency_cm-1": 455, "symmetry": "A2", "allowed_in": "infrared", "gruneisen_parameter": 0.97, "slope_cm-1_per_GPa": 9.3, "kinetic_energy_and_motion": "F 57%, Sc 43%; stretches Sc–F antisymmetrically"}, {"frequency_cm-1": 505, "symmetry": "B2", "allowed_in": "neither Raman nor infrared", "gruneisen_parameter": 0.81, "slope_cm-1_per_GPa": 8.6, "kinetic_energy_and_motion": "F 99%; stretches Sc–F symmetrically"}, {"frequency_cm-1": 505, "symmetry": "A1", "allowed_in": "Raman", "gruneisen_parameter": 0.68, "slope_cm-1_per_GPa": 7.3, "kinetic_energy_and_motion": "F 100%; stretches Sc–F symmetrically"}, {"frequency_cm-1": 575, "symmetry": "B1", "allowed_in": "neither Raman nor infrared", "gruneisen_parameter": 0.94, "slope_cm-1_per_GPa": 11.4, "kinetic_energy_and_motion": "F 54%, Sc 45%; stretches Sc–F antisymmetrically"}], "bulk_modulus_GPa": 47, "percent_change_of_axes_for_1_percent_of_volume": {"a": 0.71, "c": -0.42}}, "ground_state": {"method": "r²SCAN", "program": "dft", "energy_above_hull_meV_per_atom": 45, "magnetic_order": "none"}, "notes_on_the_results": {"notes": ["Its harmonic spectrum, by frozen waves, has a mode of 20i cm⁻¹ at M, so the crystal may distort at 0 K, and all of this is for the undistorted structure."]}, "run_times": {"this_property": ["r²SCAN relaxation in a fixed cell, 7 runs (20 atoms, 196 k-points): from 17 s (3 steps) to 26 s (2 steps) on 16 vCPUs (AMD EPYC), summing to 2.5 min.", "r²SCAN DFPT Γ-point phonons with their ground state, 3 runs (20 atoms, 75 k-points): 87 s to 2.5 min each on 16 vCPUs (Intel Xeon), summing to 5.5 min.", "Together these used 2.1 vCPU-hours."]}}